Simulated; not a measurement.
{"formula": "TiIrSb", "space_group": "F-43m", "property": "surface energy and band edges", "of": {"face": "(1 1 1)", "terminations": ["Sb, with Ir at 0.89 Å beneath it as cut", "Ti, with Ir at 0.89 Å beneath it as cut"]}, "method": {"name": "r²SCAN on a slab, with HSE06 for the band edges that are marked so", "program": "dft", "known_error": "In our tests on ten faces, ionisation energies were on average 0.4 eV off in HSE06 and 0.8 in r²SCAN, and up to 1.1 and 1.7 too low (MgO), and seven faces' affinities 0.3 and 0.4 eV off on average, and up to 0.9 and 1.2; the surface energy is untested."}, "notes": ["The band edges given are the crystal's own.", "The surface stress is rough: in our test on one face of a metal, it went from 0.8 to 1.9 N/m with the mesh and the thickness.", "The cut breaks 18.4 Ti–Sb (3.07 Å), 6.1 Ir–Sb (2.66 Å) and 6.1 Ti–Ir (2.66 Å) bonds per nm², for the two new faces together.", "The slab's two sides differ, so its energy and stress are their means, and any pair of numbers is in the order of the terminations.", "The slab is bare and stoichiometric. A learned potential (PET-OMat) chose its cut and starting positions, from which r²SCAN relaxed it, with its middle held. A reconstruction may have been missed.", "The remaining notes are on the crystal's structure and ground state.", "With spin–orbit coupling a gap in r²SCAN is usually too narrow, so it needn't be nearer the real one than the gap without."], "caution": "Some of these results are doubtful; see the notes after them.", "structure": {"cell": {"a": 6.137}, "sites": [["Ti", "4a", 0, 0, 0], ["Ir", "4c", 0.25, 0.25, 0.25], ["Sb", "4b", 0.5, 0.5, 0.5]], "relaxed_in": "r²SCAN", "starting_structure": "a calculated one from the Alexandria database", "slab": {"atoms": 18, "thickness_A": 21.3, "surface_cell": {"a": 4.34, "b": 4.34, "gamma": 120.0}}}, "values": {"mean_surface_energy_J_per_m2": 1.77, "ionisation_energy_eV": [4.89, 3.99], "electron_affinity_eV": [3.82, 2.91], "ionisation_energy_hse06_eV": [4.98, 4.38], "electron_affinity_hse06_eV": [3.28, 2.69], "work_function_eV": [4.58, 3.67], "mean_tensile_surface_stress_averaged_over_directions_N_per_m": 0.4, "outer_atoms_move_out_from_slab_middle_A": [{"Sb": -0.13}, {"Ti": -0.18}]}, "ground_state": {"method": "r²SCAN", "program": "dft", "energy_above_hull_meV_per_atom": 0, "magnetic_order": "none"}, "notes_on_the_results": {"notes": ["The slab has no gap, because its faces have states of their own or charge passes between them. Moments or a larger reconstruction could open a gap and lower the energy.", "The band edges in HSE06 rest on its gap for the crystal, of 1.69 eV. In our tests on eight semiconductors of Ru or Ir, HSE06's gaps were 0.3 eV wider than measured on average, and r²SCAN's were the nearer in six.", "HSE06 was run on a mesh that is coarse for a slab with no gap, so its band edges are less sure.", "The values leave out spin–orbit coupling, which takes the crystal's gap from 1.07 to 0.94 eV, and can move both band edges.", "The remaining notes are on the crystal's structure and ground state.", "Without spin–orbit coupling, a narrow gap in r²SCAN of a compound of Sb, Te, Hg or Tl can be too wide as well as too narrow."]}, "run_times": {"this_property": ["The learned potential PET-OMat, first guess at the structure, which DFT may not use (3 atoms): 9 s on 4 vCPUs (AMD EPYC).", "The learned potential PET-OMat, screening and relaxations of candidate slabs, 3 runs (at most 128 atoms): from 25 s (1 face) to 85 s (7 faces) on 16 vCPUs (AMD EPYC), summing to 2.4 min.", "r²SCAN relaxation in a fixed cell, 9 runs (cell with vacuum): from 14 s (12 atoms, 81 k-points, 5 steps) to 46 s (42 atoms, 36 k-points, 2 steps) on 16 vCPUs (AMD EPYC), summing to 4.0 min.", "r²SCAN relaxation in a fixed cell, 2 runs (16 k-points, cell with vacuum, 5 steps): 18 s (12 atoms) and 32 s (15 atoms) on 4 vCPUs (AMD EPYC).", "r²SCAN single point, 14 runs: from 6 s (3 atoms, 175 k-points) to 59 s (6 atoms, 1,782 k-points) on 4 vCPUs (AMD EPYC), summing to 6.4 min.", "r²SCAN single point, 8 runs (cell with vacuum): from 17 s (18 atoms, 169 k-points) to 71 s (42 atoms, 81 k-points) on 16 vCPUs (AMD EPYC), summing to 4.4 min.", "r²SCAN single point with band energies (30 atoms, 35 k-points, bands at 26 k-points, cell with vacuum): 31 s on 16 vCPUs (AMD EPYC).", "r²SCAN single point with band energies, 2 runs (3 atoms, bands at 1 k-point): 4 s (6×6×6 k-mesh) and 4 s (5×5×5 k-mesh) on 4 vCPUs (AMD EPYC).", "HSE06 single point with band energies (3 atoms, 6×6×6 k-mesh, bands at 2 k-points): 10 s on 16 vCPUs (AMD EPYC).", "HSE06 single point, 4 runs (cell with vacuum): from 29 s (12 atoms, 25 k-points) to 1.9 min (30 atoms, 16 k-points) on 16 vCPUs (AMD EPYC), summing to 4.0 min.", "Together these used 4.6 vCPU-hours.", "These runs were for 4 cuts of its faces together."]}}